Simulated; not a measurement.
{"formula": "Hf2Pd2InBi", "space_group": "I-42d", "property": "effective masses", "method": {"name": "r²SCAN without spin–orbit coupling or phonons, as the bare bands' conductivity masses, averaged over each edge's carriers at 300 K", "program": "The DFT code and BoltzTraP2 26.3.1", "known_error": "In our tests against HSE06 with spin–orbit coupling, r²SCAN's mean masses were 8% off for the electrons of 12 semiconductors and 13% off for the holes of nine, which were mostly too light."}, "notes": ["A carrier's mass is the harmonic mean over directions.", "The distance to the next band is the least at one k-point, among the states within 0.1 eV of the edge.", "Spin–orbit coupling splits a degenerate valence top, and can make the holes' density-of-states mass lighter.", "The remaining notes are on the crystal's structure and ground state.", "Without spin–orbit coupling, the gap in r²SCAN of a compound of Pb, Bi or Po can be far wider than the real one, as it is in PbTe and Bi₂Te₃."], "structure": {"cell": {"a": 6.383, "c": 12.807}, "sites": [["Hf", "8c", 0, 0, 0.2441], ["Pd", "8d", 0.2478, 0.25, 0.125], ["In", "4a", 0, 0, 0], ["Bi", "4b", 0, 0, 0.5]], "relaxed_in": "r²SCAN", "starting_structure": "a calculated one from the Open Quantum Materials Database"}, "values": {"electron_mass_mₑ": 0.53, "electron_masses_by_direction_mₑ": {"in the ab plane": 0.48, "along c": 0.69}, "electron_density_of_states_mass_mₑ": 0.91, "effective_density_of_conduction_states_at_300_K_per_cm3": 2.2e+19, "conduction_bottom_at": "Γ", "distance_to_the_next_conduction_band_eV": 0.0, "hole_mass_mₑ": 0.66, "hole_masses_by_direction_mₑ": {"in the ab plane": 0.65, "along c": 0.67}, "hole_density_of_states_mass_mₑ": 2.0, "effective_density_of_valence_states_at_300_K_per_cm3": 6.9e+19, "valence_top_at": "Γ", "distance_to_the_next_valence_band_eV": 0.0}, "ground_state": {"method": "r²SCAN", "program": "dft", "energy_above_hull_meV_per_atom": 0, "magnetic_order": "none"}, "notes_on_the_results": {"notes": ["Two bands meet at the valence top, to within 5 meV."]}, "run_times": {"this_property": ["r²SCAN single point with band energies (12 atoms, 5×5×5 k-mesh, bands at 27 k-points): 29 s on 4 vCPUs (AMD EPYC).", "r²SCAN single point with band energies, 5 runs (12 atoms, 5×5×5 k-mesh): from 28 s (bands at 121 k-points) to 58 s (bands at 320 k-points) on 16 vCPUs (AMD EPYC), summing to 3.4 min.", "BoltzTraP2, band interpolation and Boltzmann transport (12 atoms, 7 bands, 618 irreducible k-points): 23 s on 4 vCPUs (AMD EPYC).", "Together these used 58 vCPU-minutes."]}}